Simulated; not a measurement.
{"formula": "Au3Ge2Sb2", "space_group": "C2/m", "property": "electric field gradients and quadrupole couplings", "method": {"name": "r²SCAN", "program": "dft", "known_error": "These runs use's own PAW data, which differ from the ground state's."}, "notes": ["The gradients are for atoms at rest. Vzz is the tensor's principal value of largest size. A coupling is the size of eQVzz/h, for the isotope's tabulated quadrupole moment Q (Stone, IAEA, INDC(NDS)-0833, 2021). A site's number counts its element's sites in the structure's order.", "Spin–orbit coupling is left out, which can move the gradients at and beside Au and Sb. In our tests it moved some heavy elements' by next to nothing, and Bi's in Bi₂Se₃ by over half."], "caution": "Some of these results are doubtful; see the notes after them.", "values": {"sites": {"Au1": {"Vzz_1e21_V_per_m2": 17.7, "asymmetry": 0.24, "Vzz_axis": "at 55° to its shortest bond (to Ge)", "isotope": "197Au", "quadrupole_coupling_size_MHz": 234, "highest_NQR_line_MHz": 118}, "Au2": {"Vzz_1e21_V_per_m2": -18.6, "asymmetry": 0.57, "Vzz_axis": "along b", "isotope": "197Au", "quadrupole_coupling_size_MHz": 246, "highest_NQR_line_MHz": 129}, "Ge": {"Vzz_1e21_V_per_m2": 8.89, "asymmetry": 0.32, "isotope": "73Ge", "quadrupole_coupling_size_MHz": 42.1, "highest_NQR_line_MHz": 6.96}, "Sb": {"Vzz_1e21_V_per_m2": 8.78, "asymmetry": 0.17, "isotope": "121Sb", "quadrupole_coupling_size_MHz": 115, "highest_NQR_line_MHz": 34.4}}}, "structure": {"cell": {"a": 12.969, "b": 4.334, "c": 5.672, "beta": 90.13}, "sites": [["Au", "2a", 0, 0, 0], ["Au", "4i", 0.3185, 0, 0.5253], ["Ge", "4i", 0.0885, 0, 0.413], ["Sb", "4i", 0.3649, 0, 0.0298]], "relaxed_in": "r²SCAN", "starting_structure": "a calculated one from the Alexandria database"}, "ground_state": {"method": "r²SCAN", "program": "dft", "energy_above_hull_meV_per_atom": 90, "magnetic_order": "none"}, "notes_on_the_results": {"notes": ["By Löwdin's projections in the DFT code, Au1's d orbitals hold 9.53 electrons, and dxy + dx²−y² − (dxz + dyz)/2 − dz² is −0.08, with z along the axis of Vzz; Au2's d orbitals hold 9.60 electrons, and dxy + dx²−y² − (dxz + dyz)/2 − dz² is +0.08, with z along the axis of Vzz. These counts move charge from anions to cations, so they compare only between sites with like neighbours, and to about 0.03 electron. A positive imbalance makes Vzz more positive, but uneven p orbitals, which aren't counted, often outweigh it.", "The gradient at Au1 and Au2 is less sure than the known error says. Those of linear gold(I) were 11 to 38% too small, and those of square-planar gold(III) up to 1.9 mm/s off, most of all where the measured one is near zero.", "At Ge and Sb, a coarser mesh of k-points may change the gradient by up to a quarter, or by 0.04 × 10²¹ V/m² where it is small.", "The remaining notes are on the crystal's structure and ground state.", "The crystal's relaxation began in space group P-1 with 7 atoms in the primitive cell, and ended within 0.03 Å of the higher symmetry of space group C2/m."]}, "run_times": {"this_property": ["r²SCAN single point with electric field gradients (7 atoms, 2,560 k-points): 2.9 min on 16 vCPUs (Intel Xeon).", "r²SCAN single point with electric field gradients on a coarser k-mesh as a check (7 atoms, 1,152 k-points): 38 s on 16 vCPUs (Intel Xeon).", "r²SCAN single point (7 atoms, 600 k-points): 20 s on 16 vCPUs (AMD EPYC).", "Together these used 62 vCPU-minutes."]}}